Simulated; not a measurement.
{"formula": "Pd8GeBi2", "space_group": "Immm", "property": "relaxed structure and formation energy", "method": {"name": "r²SCAN", "program": "dft", "known_error": "On alloys and other crystals with few anions or none in our tests, it missed measured formation enthalpies by 0.05 eV per atom and volumes by 1.5% on average. Its competing phases and elements may have used any of our builds. Put on one zero, their energies agreed within 0.13 meV per atom in nine of ten, but about one magnetic run in fifty ended in another state."}, "notes": ["A learned potential took the relaxation's first steps, and DFT finished it. No distortion of lower symmetry was looked for, except any that an order of spins or orbitals brings, so the crystal may be unstable against one.", "The values with spin–orbit coupling rest on a further run, with no atom moved. All the others leave it out. In our tests on four compounds of Pb, formation energies lay 0.12 eV per atom below measured enthalpies on average without the coupling, and 0.03 below with it.", "The hull is built from a list of measured and predicted phases of these elements, in the same method. Most of those were relaxed by a learned potential and then loosely by DFT, which in a few left the potential's cell as it was.", "In our tests the cohesive energies of 22 transition metals missed by 0.4 eV per atom on average, and a compound carries its elements' errors in proportion.", "Without spin–orbit coupling, which lowers free atoms of Tl, Pb, Bi and Po, the cohesive energy is too high.", "The states at the Fermi level are averaged over about 0.1 eV.", "A label such as Pd1 counts that element's sites, in the structure's order.", "The formation energy is relative to fcc Pd (ferromagnetic in r²SCAN, unlike the real metal; the moments lower that metal by about 10 meV per Pd atom), diamond Ge and rhombohedral Bi.", "Our list of phases has no other structure of this formula, so none was compared."], "values": {"formation_energy_eV_per_atom": -0.273, "energy_above_hull_meV_per_atom": 50, "cohesive_energy_eV_per_atom": 4.02, "band_gap_eV": 0.0, "states_at_fermi_level_per_eV_per_atom": 0.4, "unenhanced_sommerfeld_coefficient_mJ_per_K2_per_mol_of_atoms": 0.95, "density_g_per_cm3": 11.81, "volume_Å3_per_atom": 17.15, "magnetic_order": "none", "formation_energy_with_spin_orbit_eV_per_atom": -0.231, "band_gap_with_spin_orbit_eV": 0.0, "states_at_fermi_level_with_spin_orbit_per_eV_per_atom": 0.42, "dimensions_of_bonding": 3, "is_polar": false, "nearest_neighbours_Å": {"Pd–Ge": 2.4, "Pd–Bi": 2.77, "Pd–Pd": 2.8}, "neighbours": {"Pd1": "2 Ge at 2.68 Å, 8 Pd at 2.80 to 3.19 Å and 2 Bi at 2.92 Å", "Pd2": "8 Pd (4 at 2.84, 2 at 2.89 and 2 at 2.92 Å) and 4 Bi (2 at 2.97 and 2 at 3.00 Å)", "Pd3": "1 Ge at 2.40 Å, 3 Bi (2 at 2.77 and 1 at 3.03 Å) and 7 Pd at 2.84 to 3.07 Å", "Ge": "8 Pd (4 at 2.40 and 4 at 2.68 Å) [cube]", "Bi": "12 Pd at 2.77 to 3.03 Å [anticuboctahedron]"}, "lowest_mixture_of_other_formulas": [{"formula": "Pd5Bi2", "space_group": "C2/m", "share_of_atoms": 0.636, "formation_energy_eV_per_atom": -0.256, "structure_is_from": "the Materials Project"}, {"formula": "Pd3Ge", "space_group": "Pnma", "share_of_atoms": 0.364, "formation_energy_eV_per_atom": -0.439, "structure_is_by_analogy": true}], "energy_above_that_mixture_meV_per_atom": 50}, "structure": {"cell": {"a": 4.564, "b": 5.993, "c": 13.796}, "sites": [["Pd", "4g", 0, 0.2338, 0], ["Pd", "4i", 0, 0, 0.1856], ["Pd", "8l", 0, 0.2435, 0.3663], ["Ge", "2b", 0, 0.5, 0.5], ["Bi", "4j", 0.5, 0, 0.3229]], "relaxed_in": "r²SCAN", "before_relaxation": {"source": "a calculated one from the Alexandria database", "space_group": "Immm", "cell": {"a": 4.622, "b": 5.994, "c": 13.975}, "sites": [["Pd", "4g", 0, 0.2351, 0], ["Pd", "4i", 0, 0, 0.1858], ["Pd", "8l", 0, 0.2419, 0.367], ["Ge", "2b", 0, 0.5, 0.5], ["Bi", "4j", 0.5, 0, 0.3216]]}}, "notes_on_the_results": {"notes": ["No lower state came from starting with parallel spins."]}, "run_times": {"relaxation_and_ground_state": ["The learned potential PET-MAD, first guess at the structure, which DFT may not use (11 atoms): 18 s on 4 vCPUs (Intel Xeon).", "r²SCAN single point, 5 runs (11 atoms): from 12 s (200 k-points, light settings) to 31 s (480 k-points) on 4 vCPUs (Intel Xeon), summing to 98 s.", "r²SCAN relaxation, 2 runs (11 atoms): 12 s (192 k-points, 6 steps) and 25 s (480 k-points, 5 steps) on 16 vCPUs.", "r²SCAN single point with band energies (11 atoms, 240 k-points, bands at 220 k-points): 16 s on 16 vCPUs (Intel Xeon).", "r²SCAN single point with density of states (11 atoms, 135 k-points, 1,080-point k-mesh for the density of states): 13 s on 16 vCPUs (Intel Xeon).", "r²SCAN+SOC single point with density of states (11 atoms, 135 k-points, 1,080-point k-mesh for the density of states): 68 s on 16 vCPUs (Intel Xeon).", "Together these used 43 vCPU-minutes."]}}